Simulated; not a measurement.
{"formula": "Zn2Se3O8", "space_group": "C2/c", "property": "refractive index and optical absorption", "method": {"name": "r²SCAN by independent particles, moved to HSE06's gap, without excitons, local fields, phonons or spin–orbit coupling", "program": "dft", "known_error": "In our tests on 54 crystals with direct gaps over 1.2 eV, it missed the refractive index measured below the gap by 3% on average, while Abbe numbers were about a quarter too high, and absorption near the edge was often only half the measured."}, "notes": ["Local fields, which are strong in a molecule or a molecular ion, would lower the index most along its bonds, and can halve the birefringence.", "Coordinates of k are in the reciprocal axes of the conventional cell.", "The remaining notes are on the crystal's structure and ground state.", "The gap in r²SCAN is typically 20 to 30% too narrow, by our tests."], "structure": {"cell": {"a": 12.922, "b": 5.161, "c": 11.621, "beta": 101.7}, "sites": [["Zn", "8f", 0.2303, 0.176, 0.3526], ["Se", "4e", 0, 0.9059, 0.25], ["Se", "8f", 0.1448, 0.1531, 0.0674], ["O", "8f", 0.0763, 0.1039, 0.3457], ["O", "8f", 0.1091, 0.1157, 0.6403], ["O", "8f", 0.2016, 0.3413, 0.1858], ["O", "8f", 0.2463, 0.4943, 0.4604]], "relaxed_in": "r²SCAN", "starting_structure": "a guess, made by putting other elements into another crystal's structure, and relaxing or resizing it with learned potentials"}, "values": {"refractive_index_at_long_wavelengths": 1.87, "electronic_permittivity": 3.51, "refractive_index_at_589_nm": 1.91, "refractive_index_at_589_nm_by_polarisation": {"at 50° from a": 1.84, "along b": 1.86, "at 38° from c": 2.03}, "birefringence_at_long_wavelengths": 0.174, "birefringence_at_589_nm": 0.196, "abbe_number": 33, "onset_of_direct_absorption_at_1_per_μm_eV": 5.35, "onset_above_band_gap_eV": 0.03, "onset_of_direct_absorption_at_10_per_μm_eV": 5.41, "direct_absorption_at_589_nm_per_μm": 0, "efficiency_of_an_ideal_solar_cell_0.5_μm_thick_by_direct_absorption_percent": 0.0}, "ground_state": {"method": "r²SCAN", "program": "dft", "energy_above_hull_meV_per_atom": 16, "magnetic_order": "none"}, "notes_on_the_results": {"notes": ["Every transition is moved up by 1.05 eV, which makes the least direct gap 5.34 eV, as in HSE06. That is also its band gap, to within 0.02 eV.", "The transition across r²SCAN's least direct gap, at a point near k = (0, 0.44, 0), is weak: its Kane energy 2|p|²/m is 0.22 eV, as a mean over polarisations. The first transition at that point whose mean Kane energy is 1 eV or more lies 0.07 eV higher. But absorption is strong just above that gap, so the transition across the least direct gap doesn't describe the edge.", "Some polarisation reaches 1 per μm at 5.34 eV, and at 5.45 eV all of them do, a spread of 0.12 eV. The first polarisation lies at 3° from a and the last at 39° from c, 65° apart.", "Up to 12 eV, the mean ε₂, smoothed by 0.1 eV, has peaks of 2.6 at 5.8 eV and 5.3 at 7.3 eV.", "The onsets share the error of HSE06's gap. In our tests on crystals other than halides to which it gave 4 to 6 eV, HSE06 missed 14 measured band gaps by 0.4 eV on average, nearly always too narrow, and 28 edges of absorption by as much, either way."]}, "run_times": {"this_property": ["HSE06 single point with band energies (26 atoms, 16 k-points, bands at 6 k-points): 34 s on 16 vCPUs (AMD EPYC).", "r²SCAN single point with independent-particle optics, 2 runs (26 atoms, 48 k-points): 36 s (1 k-point for the optics, 46 empty bands) and 14 min (80 empty bands, k·p interpolation between the k-points) on 4 vCPUs (AMD EPYC).", "Together these used 67 vCPU-minutes."]}}